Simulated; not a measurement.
{"formula": "Fe2MnGe", "space_group": "F-43m", "property": "orbital make-up of the electronic states", "method": {"name": "r²SCAN, with Löwdin's projections of the states", "program": "our DFT code", "known_error": "In our tests on 61 crystals, our DFT code and VASP agreed within 0.05 eV on a centre and 1 point on a share nine times in ten, but another choice of orbitals often changes a share by 10 to 60% of itself, and typically moves a centre by 0.1 eV, or by 0.3 for an early metal's d and 0.7 for a metal's p."}, "notes": ["Our DFT code projects the states on free atoms' orbitals, made orthogonal by Löwdin's method, and our own script averages over energy, so counts and shares are approximate.", "A shell's centre is the mean energy of the middle 80% of its filled states, over all its element's atoms, and its marks are the means around their 10% and 90% points. Its count includes its share of the bonds, so a formally empty shell has one too.", "Energies are from the Fermi level, and states are counted down to −12 eV, or −17 for Ge 4s and Ge 4p. A shell may have gaps between its marks, so its centre is a mean and needn't be a level. Weight in a distant band can pull a mark far out, and the centre too.", "Densities of states are of both spins, and are converged to about 5%, except beside narrow peaks and in dips. Those at the Fermi level are averaged over about 0.1 eV, so beside a steep edge they take in its tail.", "The rest of the states lies in shells that aren't named, such as most elements' outer s, or in no orbital, as between the atoms. Most metals' empty p shells aren't projected on, so their neighbours' counts and shares take in part of that weight.", "The remaining notes are on the crystal's structure and ground state.", "r²SCAN puts the magnetic metals Cr, Fe and Co too low in energy beside many of their compounds, so one that has been made can seem unstable, most of all where that element is among its competing phases.", "r²SCAN can give a metal moments that are too large, or that the real one lacks, and can choose the wrong order."], "caution": "The crystal's structure or ground state is in some doubt; see the notes after the results.", "structure": {"cell": {"a": 5.868}, "sites": [["Fe", "4a", 0, 0, 0], ["Fe", "4c", 0.25, 0.25, 0.25], ["Mn", "4b", 0.5, 0.5, 0.5], ["Ge", "4d", 0.75, 0.75, 0.75]], "relaxed_in": "r²SCAN", "starting_structure": "a calculated one from the Open Quantum Materials Database"}, "values": {"filled_shells": {"Fe 3d": {"electrons_per_atom": 6.8, "centre_eV": -2.61, "lower_mark_eV": -4.7, "upper_mark_eV": -1.0}, "Mn 3d": {"electrons_per_atom": 5.8, "centre_eV": -2.83, "lower_mark_eV": -5.0, "upper_mark_eV": -1.1}, "Ge 4s": {"electrons_per_atom": 1.5, "centre_eV": -10.18, "lower_mark_eV": -11.4, "upper_mark_eV": -5.5}, "Ge 4p": {"electrons_per_atom": 3.4, "centre_eV": -4.61, "lower_mark_eV": -6.7, "upper_mark_eV": -1.6}}, "states_at_the_fermi_level_per_eV_per_atom": 0.57, "mean_states_per_eV_per_atom_in_ranges_from_the_fermi_level": {"−1.5 to 0 eV": 0.85, "−0.3 to 0 eV": 0.4, "0 to 0.3 eV": 0.73, "0 to 1.5 eV": 0.64}, "shares_at_the_fermi_level_percent": {"Fe 3d": 50, "Mn 3d": 26, "Ge 4p": 11, "Ge 4s": 2, "the rest": 11}, "states_at_the_fermi_level_per_eV_per_atom_of_its_element": {"Fe 3d": 0.56, "Mn 3d": 0.59, "Ge 4s": 0.05, "Ge 4p": 0.25}}, "ground_state": {"method": "r²SCAN", "program": "our DFT code", "energy_above_hull_meV_per_atom": 78, "magnetic_order": "ferromagnetic", "kind_of_order_is_decided_in_this_method": false}, "notes_on_the_results": {"notes": ["Within 1.5 eV of the Fermi level the density of states, per eV and atom and averaged over about 0.1 eV, is highest (1.76) at −1.35 eV. It stays above half of that from −1.93 to −0.93 eV, which reaches beyond those 1.5 eV. Within 1.5 eV of the Fermi level it is lowest (0.29) at −0.25 eV.", "The remaining notes are on the crystal's structure and ground state.", "The magnetic order is undecided, since the lowest states are too close to rank with confidence."]}, "run_times": {"this_property": ["Our DFT code, r²SCAN single point with density of states (4 atoms, 11×11×11 k-mesh, 19×19×19 k-mesh for the density of states, spin-polarised): 48 s on 4 vCPUs (AMD EPYC)."]}}